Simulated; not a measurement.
{"formula": "La8CoIrPt2", "space_group": "P2/m", "property": "electric field gradients and quadrupole couplings", "method": {"name": "r²SCAN", "program": "dft", "known_error": "These runs use's own PAW data, which differ from the ground state's."}, "notes": ["The gradients are for atoms at rest. Vzz is the tensor's principal value of largest size. A coupling is the size of eQVzz/h, for the isotope's tabulated quadrupole moment Q (Stone, IAEA, INDC(NDS)-0833, 2021). A site's number counts its element's sites in the structure's order.", "Spin–orbit coupling is left out, which can move the gradients at and beside Ir and Pt. In our tests it moved some heavy elements' by next to nothing, and Bi's in Bi₂Se₃ by over half.", "We haven't compared a gradient at Pt with measurement, so the known error doesn't cover it.", "The remaining notes are on the crystal's structure and ground state.", "r²SCAN puts the magnetic metals Cr, Fe and Co too low in energy beside many of their compounds, so one that has been made can seem unstable, most of all where that element is among its competing phases."], "caution": "Some of these results are doubtful; see the notes after them.", "structure": {"cell": {"a": 6.477, "b": 8.661, "c": 6.955, "beta": 91.5}, "sites": [["La", "2m", 0.3714, 0, 0.2486], ["La", "2n", 0.3772, 0.5, 0.2497], ["La", "4o", 0.1277, 0.2411, 0.7765], ["Co", "1a", 0, 0, 0], ["Ir", "1b", 0, 0.5, 0], ["Pt", "2l", 0.5, 0.2494, 0.5]], "relaxed_in": "r²SCAN", "starting_structure": "a calculated one from the Alexandria database"}, "values": {"sites": {"La1": {"Vzz_1e21_V_per_m2": 9.67, "asymmetry": 0.1, "isotope": "139La", "quadrupole_coupling_size_MHz": 48.2, "highest_NQR_line_MHz": 10.3}, "La2": {"Vzz_1e21_V_per_m2": 9.34, "asymmetry": 0.02, "isotope": "139La", "quadrupole_coupling_size_MHz": 46.5, "highest_NQR_line_MHz": 9.97}, "La3": {"Vzz_1e21_V_per_m2": 7.02, "asymmetry": 0.47, "isotope": "139La", "quadrupole_coupling_size_MHz": 35.0, "highest_NQR_line_MHz": 7.32}, "Co": {"Vzz_1e21_V_per_m2": 5.13, "asymmetry": 0.91, "isotope": "59Co", "quadrupole_coupling_size_MHz": 52.1, "highest_NQR_line_MHz": 10.2}, "Ir": {"Vzz_1e21_V_per_m2": 25.1, "asymmetry": 0.58, "Vzz_axis": "along b", "isotope": "191Ir", "quadrupole_coupling_size_MHz": 495, "highest_NQR_line_MHz": 261}, "Pt": {"Vzz_1e21_V_per_m2": -35.8, "asymmetry": 0.57}}}, "ground_state": {"method": "r²SCAN", "program": "dft", "energy_above_hull_meV_per_atom": 79, "magnetic_order": "none"}, "notes_on_the_results": {"notes": ["By Löwdin's projections in the DFT code, Ir's d orbitals hold 8.06 electrons, and dxy + dx²−y² − (dxz + dyz)/2 − dz² is +0.02, with z along the axis of Vzz. These counts move charge from anions to cations, so they compare only between sites with like neighbours, and to about 0.03 electron. A positive imbalance makes Vzz more positive, but uneven p orbitals, which aren't counted, often outweigh it.", "The gradient at Pt is what is left of large parts that cancel.", "The gradient at Ir is less sure than the known error says.", "At La1, La2, La3, Co and Pt, a coarser mesh of k-points may change the gradient by up to a quarter, or by 0.04 × 10²¹ V/m² where it is small.", "Where the asymmetry is near 1, Vzz's sign and axis say little."]}, "run_times": {"this_property": ["r²SCAN single point with electric field gradients (12 atoms, 490 k-points): 2.8 min on 4 vCPUs (Intel Xeon).", "r²SCAN single point with electric field gradients on a coarser k-mesh as a check (12 atoms, 224 k-points): 2.3 min on 4 vCPUs (Intel Xeon).", "r²SCAN single point (12 atoms, 200 k-points): 22 s on 16 vCPUs (AMD EPYC).", "Together these used 26 vCPU-minutes."]}}